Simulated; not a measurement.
{"formula": "Sr2GaWO6", "space_group": "P2_1/c", "property": "a calculation that gave no result", "of": {"calculation": "magnetocrystalline anisotropy", "settings": {"functional": "r2SCAN", "self-consistent": false}}, "method": {"name": "magnetocrystalline anisotropy, for the crystal as relaxed in r²SCAN+U (U = 3 eV on W)", "program": "dft"}, "notes": ["The remaining notes are on the crystal's structure and ground state.", "The gap in r²SCAN+U may be too narrow, but a U on Mo or W can also open a gap in a crystal that is really a metal.", "The magnetic orders were compared without spin–orbit coupling, which is strong on W, and can change which is lowest.", "r²SCAN+U can choose the wrong magnetic order, or give one to a crystal that really has none.", "A U can give moments to a compound with one d electron that really has none, as it does the metal SrVO₃, and VO₂, whose ions really pair."], "caution": "The crystal's structure or ground state is in some doubt; see the notes after the results.", "structure": {"cell": {"a": 5.571, "b": 5.535, "c": 9.654, "beta": 125.16}, "sites": [["Sr", "4e", 0.2486, 0.0017, 0.7494], ["Ga", "2a", 0, 0, 0], ["W", "2d", 0.5, 0, 0.5], ["O", "4e", 0.2196, 0.2514, 0.4756], ["O", "4e", 0.2403, 0.7547, 0.4801], ["O", "4e", 0.2905, -0.001, 0.2475]], "relaxed_in": "r²SCAN+U (U = 3 eV on W)", "starting_structure": "a calculated one from the Alexandria database"}, "ground_state": {"method": "r²SCAN+U", "program": "dft", "energy_above_hull_meV_per_atom": 28, "magnetic_order": "ferromagnetic"}, "notes_on_the_results": {"notes": ["The anisotropy is not settled, since second variation couldn't be solved, and self-consistent runs alone aren't made for an order of so low a symmetry. The finest k-mesh has 75 points, with a smearing of 0.05 eV.", "The remaining notes are on the crystal's structure and ground state.", "The lowest calculated mixture of competing phases rests on the fitted energy of W, with which that metal's compounds are usually off by 0.1 eV for each of its atoms, and seldom by over 0.3. Alloys and other metal-rich compounds of W are left out in r²SCAN+U, and one of them might lower the mixture."]}, "run_times": {"this_calculation": ["r²SCAN single point with force-theorem magnetic anisotropy, stopped by an error (20 atoms, 32 k-points, spin-polarised): 34 s on 16 vCPUs (AMD EPYC).", "r²SCAN single point (20 atoms, 32 k-points, spin-polarised): 44 s on 4 vCPUs (AMD EPYC).", "r²SCAN single point (20 atoms, 75 k-points, spin-polarised): 19 s on 16 vCPUs (AMD EPYC).", "pymatgen, Ewald sums of magnetic dipoles: 2 s on 4 vCPUs (AMD EPYC).", "Together these used 17 vCPU-minutes."]}}